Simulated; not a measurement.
{"material": "amorphous Ta₀.₈Tb₀.₂O₂.₃ on 4H-SiC", "family": "amorphous insulators on GaN and silicon carbide", "design": {"channel": "4H-SiC", "host": "Ta", "guest": "Tb", "share": 0.2, "nitrogen": 0}, "what": "one cell of amorphous Ta₀.₈Tb₀.₂O₂.₃", "formula": "Ta24Tb6O69", "method": "Quenched from the melt with the learned potential PET-MAD, which also gave the vibrations, and relaxed with its cell in r²SCAN (our DFT code). The gap with vibrations is from one snapshot, so its difference from the gap at rest is noisy. A gap is at Γ. It passes over one filled level for every 20 anions, and up to as many empty ones that are spread over fewer than ten atoms. The optical permittivity is from r²SCAN in VASP.", "check_against_measurements": {"summary": "Barriers for holes were compared with 18 photoemission values from three groups, mostly of simple oxides on GaN. A change of insulator within one group's values was 0.63 eV off, against 1.03 eV for predicting no change, but among the metal oxides alone it was hardly better than predicting no change. Barriers for electrons failed the same check (1.6 eV off, no better than no change), and oxynitrides, the interface's own dipole and the other properties are unchecked.", "properties": {"barrier for holes": {"bar": "missed, with an error in a change of 0.63 eV, where 0.5 was allowed and predicting no change gives 1.03", "least_change_taken_as_resolved": "0.65 eV"}}, "failed": {"barrier for electrons": "an error in a change of 1.63 eV, against a bar of 0.50 and 1.60 for predicting no change"}}, "known_limit": "Against 12 measured cases on GaN and SiC, ten of this method's conduction edges were within about 0.8 eV, as often high as low. MgO's was about 3 eV too low, and that of an oxide of Al and Ti 1.5 eV too high. So a change in the barrier for electrons between insulators was no better than predicting none. Where our DFT code holds a lanthanide's 4f shell in the core, it uses pslibrary's PAW files with an added f projector. That projector was set by agreement with VASP, so a repeat in VASP isn't wholly independent.", "caveats": ["The learned potential treated Tb as Y. DFT has Tb with its 4f shell in the core, so the edges leave out any 4f levels.", "By our own rule, a cell is partly crystallised if its cations' strongest Bragg peak is over half a perfect crystal's. Glassy ones have 0.15 to 0.4 of it, and some lie between.", "The hybrid's gaps of these glasses can miss those of real films by about 2 eV either way. Silica's is 9.9 eV against a measured 8.9 (Afanas'ev and Stesmans, 2000), and MgO's barriers on GaN are 2.3 eV for holes and 0.1 for electrons, against a measured 1.2 and 2.8 (Supardan and colleagues, 2019)."], "quench_ps": 14.4, "partly_crystallised": false, "density_g_cm3": 7.036, "optical_permittivity_zz": 3.847, "gap_ev": {"r2scan": 4.143, "hse06": 5.226, "dielectric_dependent_pbe0": 6.092, "dielectric_dependent_pbe0_with_vibrations": 5.821}, "cations": {"Ta": {"anions_around": 5.542, "median_bond_angstrom": 1.964}, "Tb": {"anions_around": 7.167, "median_bond_angstrom": 2.341}}, "largest_force_left_ev_angstrom": 0.041, "structure_from_learned_potential": {"lattice_angstrom": [[11.533, 0.0, 0.0], [0.0, 11.533, 0.0], [0.0, 0.0, 11.533]], "sites_fractional": [["O", 0.635, 0.6887, 0.2992], ["Ta", 0.1316, 0.7812, 0.6476], ["Ta", 0.5357, 0.6676, 0.5926], ["Ta", 0.0929, 0.0332, 0.0988], ["O", 0.9763, 0.3641, 0.1464], ["O", 0.8911, 0.5863, 0.4843], ["O", 0.4443, 0.6087, 0.7035], ["Ta", 0.5535, 0.5276, 0.3213], ["Ta", 0.4399, 0.0917, 0.7529], ["O", 0.3927, 0.2442, 0.7253], ["O", 0.621, 0.8711, 0.9554], ["O", 0.3091, 0.7626, 0.9735], ["Ta", 0.6694, 0.0132, 0.9092], ["Tb", 0.2549, 0.7997, 0.1669], ["O", 0.724, 0.5743, 0.061], ["O", 0.6517, 0.9527, 0.2312], ["O", 0.1673, 0.648, 0.5745], ["O", 0.4155, 0.3189, 0.0982], ["Ta", 0.3417, 0.4888, 0.1485], ["O", 0.3466, 0.9456, 0.3621], ["Tb", 0.9852, 0.0752, 0.7795], ["Ta", 0.9533, 0.6052, 0.3163], ["O", 0.255, 0.2664, 0.9151], ["O", 0.827, 0.0242, 0.8969], ["O", 0.2507, 0.0141, 0.0055], ["O", 0.4299, 0.0431, 0.5944], ["O", 0.9845, 0.1498, 0.5841], ["O", 0.3076, 0.5324, 0.9979], ["O", 0.258, 0.8716, 0.5573], ["Ta", 0.3356, 0.1856, 0.0313], ["O", 0.7822, 0.1327, 0.4862], ["O", 0.499, 0.6407, 0.9136], ["Tb", 0.254, 0.6074, 0.4106], ["O", 0.3452, 0.9631, 0.8013], ["O", 0.8412, 0.5027, 0.2634], ["O", 0.7786, 0.7896, 0.138], ["O", 0.7643, 0.1634, 0.2382], ["Ta", 0.4767, 0.9737, 0.2589], ["O", 0.5809, 0.5471, 0.4846], ["O", 0.4439, 0.128, 0.9222], ["O", 0.6001, 0.0648, 0.766], ["O", 0.1778, 0.7775, 0.3538], ["Ta", 0.8553, 0.6245, 0.6313], ["O", 0.7471, 0.3292, 0.0698], ["O", 0.4494, 0.84, 0.1715], ["O", 0.0029, 0.1466, 0.1897], ["Ta", 0.2472, 0.3272, 0.7535], ["O", 0.2163, 0.089, 0.48], ["O", 0.4217, 0.7172, 0.4767], ["Ta", 0.1347, 0.2106, 0.539], ["O", 0.3011, 0.476, 0.7891], ["O", 0.0167, 0.0178, 0.3876], ["Tb", 0.5915, 0.712, 0.0597], ["O", 0.2167, 0.3916, 0.1995], ["O", 0.0853, 0.3965, 0.7805], ["O", 0.9329, 0.962, 0.1098], ["O", 0.0473, 0.8811, 0.5369], ["O", 0.0836, 0.2775, 0.3895], ["O", 0.5239, 0.8299, 0.6349], ["Ta", 0.9394, 0.7974, 0.0657], ["O", 0.786, 0.935, 0.4076], ["O", 0.8826, 0.7564, 0.3439], ["O", 0.9888, 0.6644, 0.1606], ["O", 0.6212, 0.3931, 0.2814], ["O", 0.087, 0.5342, 0.3562], ["Ta", 0.7006, 0.0803, 0.3556], ["Ta", 0.4262, 0.8963, 0.5206], ["Ta", 0.904, 0.0151, 0.5147], ["O", 0.2231, 0.3436, 0.5833], ["O", 0.0375, 0.1058, 0.9627], ["Ta", 0.828, 0.4631, 0.0992], ["O", 0.1535, 0.1812, 0.7123], ["O", 0.6631, 0.1177, 0.0307], ["Ta", 0.0918, 0.287, 0.2262], ["O", 0.8497, 0.4806, 0.7101], ["Ta", 0.3533, 0.6221, 0.8594], ["O", 0.2701, 0.6214, 0.2118], ["Ta", 0.2318, 0.886, 0.8911], ["O", 0.397, 0.4845, 0.3369], ["O", 0.5505, 0.1369, 0.332], ["Ta", 0.9358, 0.3995, 0.8259], ["O", 0.1062, 0.9102, 0.7858], ["O", 0.8902, 0.2506, 0.8515], ["O", 0.2471, 0.7413, 0.7755], ["O", 0.553, 0.9226, 0.4144], ["O", 0.7049, 0.6815, 0.6339], ["O", 0.4342, 0.091, 0.1524], ["Tb", 0.8585, 0.1574, 0.0542], ["O", 0.8984, 0.7584, 0.9267], ["O", 0.1673, 0.9611, 0.2352], ["O", 0.4972, 0.5628, 0.1579], ["Ta", 0.7386, 0.8124, 0.2932], ["Tb", 0.5881, 0.2444, 0.1639], ["Ta", 0.1602, 0.9351, 0.408], ["O", 0.2004, 0.178, 0.1397], ["O", 0.1076, 0.8554, 0.0331], ["O", 0.8758, 0.9667, 0.6617], ["O", 0.9748, 0.7159, 0.6868], ["O", 0.9228, 0.4845, 0.9602]]}, "structure_after_r2scan": {"lattice_angstrom": [[11.652, -0.124, 0.162], [-0.124, 11.245, 0.08], [0.162, 0.08, 11.533]], "sites_fractional": [["O", 0.6477, 0.6939, 0.3072], ["Ta", 0.13, 0.7632, 0.6512], ["Ta", 0.5392, 0.6754, 0.6032], ["Ta", 0.0926, 0.0379, 0.1001], ["O", 0.0078, 0.3953, 0.1519], ["O", 0.8822, 0.6096, 0.4796], ["O", 0.4442, 0.6127, 0.713], ["Ta", 0.5633, 0.5287, 0.3385], ["Ta", 0.4379, 0.092, 0.7443], ["O", 0.3953, 0.2486, 0.7196], ["O", 0.6012, 0.8843, 0.9565], ["O", 0.3039, 0.7574, 0.977], ["Ta", 0.6456, 0.0317, 0.9088], ["Tb", 0.2626, 0.8074, 0.1712], ["O", 0.7383, 0.5777, 0.0571], ["O", 0.6505, 0.9546, 0.229], ["O", 0.1737, 0.6272, 0.5839], ["O", 0.4244, 0.3105, 0.0944], ["Ta", 0.3573, 0.4838, 0.1571], ["O", 0.3443, 0.9275, 0.353], ["Tb", 0.9767, 0.0641, 0.7801], ["Ta", 0.951, 0.6087, 0.3185], ["O", 0.26, 0.2529, 0.9074], ["O", 0.804, 0.0307, 0.8921], ["O", 0.2453, 0.0118, 0.0039], ["O", 0.4162, 0.0463, 0.5894], ["O", 0.9719, 0.1666, 0.5907], ["O", 0.3132, 0.5179, 0.007], ["O", 0.2552, 0.8651, 0.558], ["Ta", 0.3426, 0.1782, 0.0275], ["O", 0.7537, 0.1466, 0.4902], ["O", 0.4978, 0.6372, 0.92], ["Tb", 0.2534, 0.5944, 0.4123], ["O", 0.3394, 0.9629, 0.8012], ["O", 0.8406, 0.5027, 0.2692], ["O", 0.7727, 0.7962, 0.124], ["O", 0.7633, 0.1653, 0.2413], ["Ta", 0.4768, 0.9706, 0.2521], ["O", 0.5908, 0.5526, 0.4988], ["O", 0.4575, 0.1209, 0.9193], ["O", 0.5966, 0.0692, 0.7518], ["O", 0.1766, 0.7662, 0.3508], ["Ta", 0.8484, 0.6251, 0.6341], ["O", 0.7823, 0.3387, 0.0794], ["O", 0.4607, 0.8261, 0.1725], ["O", 0.0018, 0.1586, 0.1844], ["Ta", 0.2459, 0.321, 0.7509], ["O", 0.2104, 0.0803, 0.4747], ["O", 0.4272, 0.7165, 0.481], ["Ta", 0.1323, 0.2055, 0.5383], ["O", 0.2959, 0.4725, 0.7935], ["O", 0.0064, 0.0146, 0.4091], ["Tb", 0.5957, 0.7124, 0.0591], ["O", 0.2411, 0.3837, 0.2273], ["O", 0.0854, 0.3895, 0.7634], ["O", 0.9314, 0.9618, 0.1188], ["O", 0.0509, 0.8414, 0.5298], ["O", 0.0794, 0.2755, 0.3926], ["O", 0.5235, 0.8424, 0.6295], ["Ta", 0.9381, 0.7979, 0.063], ["O", 0.779, 0.945, 0.403], ["O", 0.9004, 0.7748, 0.3133], ["O", 0.9694, 0.6431, 0.1419], ["O", 0.632, 0.3907, 0.3128], ["O", 0.082, 0.5348, 0.3531], ["Ta", 0.6818, 0.0877, 0.3559], ["Ta", 0.4192, 0.8958, 0.515], ["Ta", 0.8821, 0.041, 0.5142], ["O", 0.2281, 0.336, 0.5767], ["O", 0.0319, 0.0936, 0.9596], ["Ta", 0.8568, 0.4853, 0.097], ["O", 0.1515, 0.1688, 0.7085], ["O", 0.6572, 0.1354, 0.0344], ["Ta", 0.0987, 0.2942, 0.2295], ["O", 0.844, 0.4712, 0.6999], ["Ta", 0.3525, 0.6178, 0.8695], ["O", 0.2906, 0.6223, 0.2132], ["Ta", 0.2248, 0.8797, 0.8898], ["O", 0.4082, 0.4853, 0.351], ["O", 0.541, 0.146, 0.3002], ["Ta", 0.9383, 0.3987, 0.8148], ["O", 0.103, 0.9005, 0.784], ["O", 0.8935, 0.2481, 0.8558], ["O", 0.2442, 0.7327, 0.7818], ["O", 0.5463, 0.9529, 0.4152], ["O", 0.7028, 0.6884, 0.6544], ["O", 0.406, 0.0656, 0.1452], ["Tb", 0.8547, 0.1501, 0.0513], ["O", 0.9043, 0.7813, 0.9193], ["O", 0.1515, 0.961, 0.2424], ["O", 0.5176, 0.5431, 0.1642], ["Ta", 0.749, 0.822, 0.283], ["Tb", 0.6079, 0.2777, 0.1593], ["Ta", 0.1502, 0.9235, 0.4133], ["O", 0.1998, 0.1841, 0.1313], ["O", 0.1058, 0.8512, 0.0381], ["O", 0.8706, 0.9601, 0.6494], ["O", 0.9746, 0.6959, 0.6994], ["O", 0.9387, 0.4913, 0.9445]]}, "run_times": ["r²SCAN and HSE06 on the channel's crystal in our DFT code (8 atoms): 8 s on 16 vCPUs (Intel Xeon).", "melt, quench and vibrations of the glass with PET-MAD, 6 runs (99 atoms): 1,181 to 1,871 s each on 4 vCPUs (AMD EPYC, Intel Xeon).", "r²SCAN relaxation of the glass in our DFT code, 6 runs (99 atoms): 230 to 489 s each on 16 vCPUs (AMD EPYC, Intel Xeon).", "levels of the glass in our DFT code, once with HSE06 and twice with dielectric-dependent PBE0, 6 runs (99 atoms): 215 to 563 s each on 16 vCPUs (AMD EPYC, Intel Xeon).", "melt and quench of the insulator on the channel with PET-MAD, 10 runs (279 atoms): 994 to 2,806 s each on 16 vCPUs (AMD EPYC).", "r²SCAN relaxation of the stack in our DFT code, 10 runs (375 atoms): 221 to 491 s each on 16 vCPUs (AMD EPYC, Intel Xeon)."]}